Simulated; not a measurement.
{"material": "amorphous SiO₂/largely crystalline HfO₂ with an oxide layer of 75% Be and 25% Mg", "family": "dipole layers between amorphous silica and largely crystalline hafnia", "design": {"dopant": "Be", "codopant": "Mg", "share": 25}, "added_cations_1e14_per_cm2": {"Be": 5.44, "Mg": 1.81}, "method": "Learned potentials made this structure. NEP89 quenched the two films, and PET-MAD relaxed them, and then, with every mass set to 25 u, melted the middle of the stack at 5000 K, held it at 3200 K for 4.5 ps, cooled it to 1400 K in 9 ps and then to 100 K, and relaxed it. r²SCAN at 500 eV (PAW, Γ point, dipole correction) then relaxed it for up to 12 steps, towards 0.12 eV/Å. Atoms tagged 0 stayed where the potentials put them, and those tagged 2 moved as one body. The undoped stacks' and crystalline oxides' values were calculated beforehand in the DFT code, with the same PAW files. A threshold shift is the vacuum step of a blank, which is the same stack with a layer of HfO₂, less this stack's.", "check_against_measurements": "This method missed its check: for six elements, differences between mean shifts were 0.32 V off, where 0.25 was allowed and predicting no change gives 0.44. That supports a large change's direction, and not its size. The other quantities are unchecked. No measured shift was compared for Be.", "limits": "There is no silicon channel, gate metal or fixed charge, and the layer was put at the interface by hand. The potentials have no explicit long-range electrostatics. PET-MAD's energies favour large dipoles more than r²SCAN's do, so it probably exaggerates differences between layers. The slab's free faces can set its gap. The melt's height is fixed by an assumed volume for each oxide, which the added thickness mostly repeats.", "note": "This is one small glass. Its step scatters from glass to glass by 0.6 to 1.2 V, depending on the layer, so only the mean of many is a prediction. A state's shares are as the DFT code divides it among the atoms, and another division would give other shares.", "zero_of_the_shifts": "The blank only adds HfO₂ to HfO₂, which should shift nothing, yet its vacuum step lies 0.26 ± 0.05 V from that of the stack with no layer, for an unknown cause. So the zero of these shifts is unsure by about that much, and those from the blank were mostly more negative than the measured ones.", "threshold_shift_of_all_cells_V": {"mean": 0.016, "standard_error": 0.08, "cells": 127, "mean_from_the_stack_with_no_layer": 0.277}, "r2SCAN": {"vacuum_step_hafnia_less_silica_eV": -2.397, "slab_gap_eV": 2.955, "highest_filled_state_shares": {"O": 0.94, "Si": 0.03, "Hf": 0.0, "Mg": 0.0, "Be": 0.03}, "lowest_empty_state_shares": {"O": 0.39, "Si": 0.0, "Hf": 0.61, "Mg": 0.0, "Be": 0.0}, "threshold_shift_V": 1.481, "largest_force_left_eV_per_angstrom": 0.097, "dopants": {"Be": {"effective_coordination_number": 3.11, "oxygen_bond_angstrom": 1.556, "share_of_its_oxygens_on_Si": 0.59, "share_of_its_oxygens_on_Hf": 0.47}, "Mg": {"effective_coordination_number": 4.85, "oxygen_bond_angstrom": 2.041, "share_of_its_oxygens_on_Si": 0.0, "share_of_its_oxygens_on_Hf": 1.0}}, "Si_O_Si_bridges": 42, "oxygens_on_one_Si": 12, "O_O_bonds": 0}, "structure_from_the_learned_potentials": {"cell_angstrom": [10.5, 10.5, 28.0], "elements": "O O O O O O O O O O Si O O Si O Si O Si Si Si O O Si O Si Si O O O O O O O O O Si Si Si Si O O O O Si Si Si Si O O O O O O Si O Si Si Si O Si Si O O O Si O O O O O O O O O Hf O O Hf O O O O Hf Hf O Hf Hf O O O O O O O Hf Hf Hf O O O Hf O O O O Hf O O O O O Hf Hf O O O O Hf O O O Hf Hf O O Hf Hf O O O Hf O Hf O O Hf Hf O Hf O Hf O O O O Mg O O Be O Be Mg O O Be Be Be Be O O", "tags": "1111110101100110011011001100011111101000000011001010110101000101010000002122121222221111211211111221122111122212122222112121221122222111112122111111111111111111", "positions_angstrom": [[3.302, 4.595, 12.817], [5.559, 9.105, 13.152], [9.225, 10.248, 10.765], [1.273, 0.468, 10.134], [9.838, 4.929, 11.215], [0.078, 2.438, 11.311], [4.453, 9.65, 6.872], [8.841, 3.346, 13.153], [8.537, 1.467, 6.424], [8.47, 7.074, 10.634], [3.228, 5.96, 11.984], [7.376, 3.233, 5.111], [0.946, 4.693, 7.113], [5.138, 2.346, 13.968], [6.482, 0.086, 10.728], [6.876, 3.673, 9.034], [5.668, 2.308, 6.636], [4.932, 9.893, 14.46], [1.39, 2.122, 10.468], [7.638, 4.477, 6.152], [7.497, 4.714, 10.069], [6.961, 2.132, 9.483], [7.037, 1.801, 5.896], [3.736, 7.984, 8.931], [8.165, 2.19, 13.948], [10.387, 10.316, 9.635], [4.227, 7.091, 6.525], [0.634, 2.072, 6.704], [2.06, 8.692, 7.006], [9.784, 7.169, 12.964], [3.856, 5.902, 10.49], [1.817, 6.718, 12.078], [7.005, 6.822, 12.864], [7.96, 0.795, 12.995], [7.831, 7.877, 15.074], [10.15, 5.696, 7.136], [8.447, 7.454, 12.176], [1.544, 3.213, 7.442], [5.978, 0.838, 9.283], [6.539, 0.26, 5.519], [0.088, 8.867, 8.838], [5.784, 6.479, 8.501], [7.687, 3.846, 7.65], [4.573, 2.698, 7.762], [5.602, 7.684, 12.437], [4.763, 6.983, 9.663], [0.469, 8.68, 7.256], [9.09, 5.178, 6.011], [5.584, 7.77, 10.835], [5.279, 3.87, 8.676], [6.289, 10.254, 15.371], [10.352, 9.984, 6.48], [2.753, 2.426, 11.226], [7.866, 10.413, 11.59], [9.738, 0.863, 8.611], [0.818, 6.811, 13.388], [5.798, 6.813, 6.894], [8.914, 5.558, 10.117], [4.536, 1.378, 8.718], [9.944, 0.983, 7.01], [3.575, 8.362, 7.342], [8.039, 9.01, 12.49], [6.461, 5.6, 6.065], [4.264, 3.255, 15.0], [6.073, 9.755, 6.735], [6.364, 10.136, 19.091], [9.519, 5.755, 8.63], [6.605, 8.215, 6.584], [3.15, 3.108, 7.101], [6.627, 10.364, 8.151], [1.504, 2.949, 9.03], [10.481, 7.232, 6.739], [4.592, 1.305, 21.072], [2.838, 5.29, 19.241], [1.09, 8.026, 22.462], [1.087, 9.28, 20.878], [9.808, 0.026, 19.12], [6.339, 5.441, 21.361], [5.107, 2.853, 12.467], [1.092, 6.554, 21.074], [6.338, 4.066, 22.831], [8.086, 9.282, 20.879], [9.839, 5.443, 21.361], [4.592, 2.774, 22.463], [4.45, 10.374, 17.286], [1.105, 4.011, 18.74], [9.728, 1.036, 17.111], [9.779, 5.15, 19.244], [8.089, 6.557, 21.071], [1.313, 8.117, 14.262], [10.137, 2.849, 18.05], [1.093, 4.028, 20.881], [4.326, 5.039, 17.06], [7.662, 7.389, 18.038], [2.948, 6.638, 17.599], [1.187, 9.367, 18.596], [4.231, 5.204, 14.82], [2.841, 1.626, 22.889], [2.839, 4.067, 22.84], [2.684, 8.007, 19.091], [8.159, 3.759, 18.685], [9.835, 1.628, 22.889], [2.842, 6.878, 22.889], [6.329, 4.809, 19.12], [2.657, 2.844, 18.497], [8.271, 9.7, 14.833], [6.018, 5.92, 15.209], [6.339, 9.318, 22.837], [8.09, 1.31, 21.063], [4.59, 6.556, 21.07], [2.847, 0.005, 19.291], [9.837, 0.192, 21.362], [4.46, 3.896, 18.692], [6.338, 6.875, 22.888], [9.84, 6.878, 22.887], [4.596, 9.281, 20.876], [4.587, 4.029, 20.88], [2.839, 0.192, 21.361], [4.364, 6.76, 12.957], [1.154, 0.535, 17.34], [1.089, 1.304, 21.078], [4.416, 9.116, 18.811], [4.591, 8.026, 22.461], [10.068, 8.033, 18.708], [2.84, 9.319, 22.83], [8.09, 2.776, 22.458], [6.272, 0.756, 17.249], [8.941, 1.513, 15.239], [8.09, 4.034, 20.875], [6.344, 1.625, 22.886], [8.089, 8.026, 22.462], [9.838, 4.069, 22.833], [6.342, 0.189, 21.361], [1.741, 8.362, 16.798], [2.932, 6.538, 15.537], [9.412, 6.437, 17.606], [8.268, 9.098, 18.807], [4.456, 0.869, 14.057], [1.09, 2.777, 22.466], [8.1, 10.114, 17.06], [2.84, 5.439, 21.366], [9.835, 9.319, 22.834], [10.243, 6.971, 15.938], [6.666, 2.423, 14.572], [5.164, 2.302, 17.835], [6.255, 6.123, 17.274], [1.107, 5.343, 17.204], [10.062, 9.687, 15.633], [3.678, 3.202, 12.046], [4.824, 7.472, 17.794], [0.468, 8.398, 15.651], [3.026, 1.174, 17.652], [7.814, 1.96, 17.95], [0.899, 5.448, 14.229], [7.056, 6.747, 14.521], [2.606, 8.118, 15.228], [0.791, 5.817, 15.684], [9.796, 3.563, 11.93], [8.108, 4.947, 17.137], [3.818, 8.986, 15.055]]}, "structure_after_r2SCAN": {"cell_angstrom": [10.5, 10.5, 28.0], "elements": "O O O O O O O O O O Si O O Si O Si O Si Si Si O O Si O Si Si O O O O O O O O O Si Si Si Si O O O O Si Si Si Si O O O O O O Si O Si Si Si O Si Si O O O Si O O O O O O O O O Hf O O Hf O O O O Hf Hf O Hf Hf O O O O O O O Hf Hf Hf O O O Hf O O O O Hf O O O O O Hf Hf O O O O Hf O O O Hf Hf O O Hf Hf O O O Hf O Hf O O Hf Hf O Hf O Hf O O O O Mg O O Be O Be Mg O O Be Be Be Be O O", "tags": "1111110101100110011011001100011111101000000011001010110101000101010000002122121222221111211211111221122111122212122222112121221122222111112122111111111111111111", "positions_angstrom": [[3.203, 4.488, 12.688], [5.481, 8.972, 13.096], [9.203, 10.209, 10.756], [1.254, 0.448, 10.135], [9.796, 4.904, 11.217], [0.197, 2.468, 11.375], [4.453, 9.65, 6.872], [8.794, 3.261, 13.125], [8.537, 1.467, 6.424], [8.423, 7.056, 10.568], [3.138, 5.863, 11.871], [7.376, 3.233, 5.111], [0.946, 4.693, 7.113], [5.095, 2.254, 13.876], [6.44, 0.049, 10.707], [6.876, 3.673, 9.034], [5.668, 2.308, 6.636], [4.796, 9.8, 14.334], [1.438, 2.089, 10.453], [7.638, 4.477, 6.152], [7.474, 4.713, 10.073], [6.964, 2.128, 9.491], [7.037, 1.801, 5.896], [3.736, 7.984, 8.931], [8.104, 2.097, 13.901], [10.372, 10.304, 9.629], [4.227, 7.091, 6.525], [0.634, 2.072, 6.704], [2.06, 8.692, 7.006], [9.679, 7.089, 12.906], [3.803, 5.833, 10.398], [1.726, 6.616, 11.951], [6.926, 6.703, 12.78], [7.894, 0.713, 12.952], [7.68, 7.736, 15.001], [10.15, 5.696, 7.136], [8.353, 7.382, 12.114], [1.544, 3.213, 7.442], [5.978, 0.838, 9.283], [6.539, 0.26, 5.519], [0.088, 8.867, 8.838], [5.784, 6.479, 8.501], [7.687, 3.846, 7.65], [4.573, 2.698, 7.762], [5.518, 7.561, 12.381], [4.726, 6.937, 9.624], [0.469, 8.68, 7.256], [9.09, 5.178, 6.011], [5.543, 7.701, 10.799], [5.279, 3.87, 8.676], [6.135, 10.125, 15.272], [10.352, 9.984, 6.48], [2.867, 2.298, 11.112], [7.825, 10.354, 11.544], [9.738, 0.863, 8.611], [0.714, 6.673, 13.25], [5.798, 6.813, 6.894], [8.895, 5.539, 10.098], [4.536, 1.378, 8.718], [9.944, 0.983, 7.01], [3.575, 8.362, 7.342], [7.951, 8.933, 12.433], [6.461, 5.6, 6.065], [4.16, 3.11, 14.896], [6.073, 9.755, 6.735], [6.189, 9.94, 18.958], [9.519, 5.755, 8.63], [6.605, 8.215, 6.584], [3.15, 3.108, 7.101], [6.627, 10.364, 8.151], [1.504, 2.949, 9.03], [10.481, 7.232, 6.739], [4.408, 1.073, 20.92], [2.651, 5.109, 19.094], [0.906, 7.794, 22.31], [0.903, 9.048, 20.726], [9.637, -0.184, 19.004], [6.155, 5.21, 21.209], [5.14, 2.872, 12.417], [0.908, 6.323, 20.922], [6.154, 3.835, 22.68], [7.902, 9.05, 20.727], [9.655, 5.212, 21.21], [4.408, 2.543, 22.311], [4.289, 10.221, 17.154], [0.937, 3.84, 18.575], [9.573, 0.864, 17.01], [9.603, 4.977, 19.089], [7.905, 6.326, 20.919], [1.198, 7.959, 14.15], [9.964, 2.675, 17.933], [0.909, 3.797, 20.73], [4.169, 4.871, 16.923], [7.487, 7.201, 17.894], [2.785, 6.464, 17.445], [1.013, 9.163, 18.443], [4.119, 5.058, 14.677], [2.657, 1.395, 22.737], [2.655, 3.836, 22.688], [2.519, 7.818, 18.945], [7.987, 3.585, 18.536], [9.651, 1.397, 22.737], [2.657, 6.647, 22.737], [6.156, 4.643, 18.99], [2.481, 2.676, 18.315], [8.124, 9.552, 14.73], [5.905, 5.754, 15.078], [6.155, 9.087, 22.685], [7.906, 1.078, 20.911], [4.406, 6.325, 20.918], [2.672, -0.187, 19.146], [9.653, -0.04, 21.21], [4.283, 3.723, 18.54], [6.154, 6.644, 22.736], [9.655, 6.646, 22.736], [4.412, 9.05, 20.725], [4.403, 3.798, 20.728], [2.655, -0.039, 21.21], [4.267, 6.645, 12.87], [0.989, 0.344, 17.229], [0.905, 1.073, 20.926], [4.245, 8.944, 18.655], [4.407, 7.794, 22.309], [9.889, 7.844, 18.526], [2.656, 9.088, 22.678], [7.906, 2.544, 22.306], [6.11, 0.598, 17.133], [8.871, 1.397, 15.174], [7.906, 3.802, 20.724], [6.16, 1.394, 22.734], [7.905, 7.795, 22.311], [9.654, 3.838, 22.681], [6.158, -0.042, 21.209], [1.577, 8.173, 16.665], [2.861, 6.426, 15.389], [9.231, 6.255, 17.433], [8.089, 8.907, 18.651], [4.408, 0.779, 13.853], [0.906, 2.546, 22.314], [7.938, 9.949, 16.936], [2.656, 5.208, 21.214], [9.65, 9.088, 22.682], [10.081, 6.782, 15.774], [6.6, 2.297, 14.539], [5.021, 2.15, 17.713], [6.086, 5.94, 17.14], [0.949, 5.145, 17.021], [9.905, 9.493, 15.521], [3.712, 3.143, 11.941], [4.66, 7.3, 17.654], [0.314, 8.215, 15.508], [2.839, 0.991, 17.499], [7.655, 1.774, 17.851], [0.793, 5.292, 14.065], [6.958, 6.585, 14.422], [2.486, 7.985, 15.081], [0.596, 5.618, 15.518], [9.808, 3.537, 11.947], [7.94, 4.752, 16.98], [3.629, 8.944, 14.903]]}, "run_times": ["melt and quench of 2 cells with the learned potential PET-MAD, 64 runs (160 atoms): 1,995 to 9,053 s each on 4 vCPUs (AMD EPYC, Intel Xeon).", "r²SCAN relaxation, 128 runs (160 atoms): 138 to 1,126 s each on 16 vCPUs (AMD EPYC, Intel Xeon).", "HSE06 single point, 4 runs (160 atoms): 583 to 738 s each on 16 vCPUs (Intel Xeon)."]}